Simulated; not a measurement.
{"formula": "ZnSnSbAs", "space_group": "I2_12_12_1", "property": "Raman spectrum", "method": {"name": "harmonic modes at Γ, from force constants by displacements in r²SCAN+rVV10", "program": "The DFT code, with our own scripts for the modes and their symmetries", "known_error": "In our tests on 8 metals, half of 23 measured Raman lines were met within 2.1%, but three were 13 to 15% off."}, "notes": ["Only a few kinds of bond are examined in naming a mode's motion, so it may also stretch others.", "The lines' areas aren't calculated.", "The k-points can move a metal's low modes far: in our tests a denser mesh raised one by half in one metal, and made a large imaginary one real in another.", "The values leave out spin–orbit coupling."], "caution": "Some of these results are doubtful; see the notes after them.", "values": {"lines_allowed_by_symmetry": 21, "strongest_line_cm-1": null, "strongest_line_percent_of_area": null, "strongest_line_efficiency_1e-9_per_cm_per_sr": null, "total_efficiency_1e-9_per_cm_per_sr": null, "lines": [{"frequency_cm-1": 53, "symmetry": "B3", "kinetic_energy_and_motion": "Sn 33%, Sb 24%, Zn 23%"}, {"frequency_cm-1": 53, "symmetry": "B2", "kinetic_energy_and_motion": "Sn 29%, Zn 27%, Sb 23%"}, {"frequency_cm-1": 71, "symmetry": "B1", "kinetic_energy_and_motion": "Sb 34%, Zn 30%, Sn 27%"}, {"frequency_cm-1": 75, "symmetry": "A", "kinetic_energy_and_motion": "Sn 33%, Sb 33%, Zn 25%"}, {"frequency_cm-1": 76, "symmetry": "B3", "kinetic_energy_and_motion": "Sb 54%, Zn 25%, Sn 21%"}, {"frequency_cm-1": 81, "symmetry": "B2", "kinetic_energy_and_motion": "As 37%, Sn 35%, Zn 28%"}, {"frequency_cm-1": 155, "symmetry": "B3", "kinetic_energy_and_motion": "Zn 63%, Sn 36%"}, {"frequency_cm-1": 156, "symmetry": "B1", "kinetic_energy_and_motion": "Sb 55%, As 35%"}, {"frequency_cm-1": 157, "symmetry": "A", "kinetic_energy_and_motion": "Sb 53%, As 37%"}, {"frequency_cm-1": 160, "symmetry": "B2", "kinetic_energy_and_motion": "Zn 72%, Sn 27%; stretches Zn–Sb"}, {"frequency_cm-1": 171, "symmetry": "B1", "kinetic_energy_and_motion": "Sb 59%, As 33%"}, {"frequency_cm-1": 180, "symmetry": "A", "kinetic_energy_and_motion": "Sn 49%, Zn 49%"}, {"frequency_cm-1": 193, "symmetry": "B3", "kinetic_energy_and_motion": "Zn 47%, Sb 44%; stretches Zn–Sb"}, {"frequency_cm-1": 196, "symmetry": "B3", "kinetic_energy_and_motion": "Sn 47%, Sb 43%"}, {"frequency_cm-1": 196, "symmetry": "B2", "kinetic_energy_and_motion": "Sb 43%, Sn 40%"}, {"frequency_cm-1": 209, "symmetry": "B2", "kinetic_energy_and_motion": "As 61%, Sn 34%"}, {"frequency_cm-1": 209, "symmetry": "B1", "kinetic_energy_and_motion": "As 59%, Sn 31%"}, {"frequency_cm-1": 213, "symmetry": "A", "kinetic_energy_and_motion": "As 52%, Zn 24%"}, {"frequency_cm-1": 216, "symmetry": "B3", "kinetic_energy_and_motion": "As 56%, Sn 24%, Zn 18%; stretches Zn–As"}, {"frequency_cm-1": 217, "symmetry": "B2", "kinetic_energy_and_motion": "As 56%, Zn 40%; stretches Zn–As"}, {"frequency_cm-1": 222, "symmetry": "B1", "kinetic_energy_and_motion": "Zn 44%, As 44%; stretches Zn–As and Zn–Sb"}], "optical_modes_by_where_symmetry_allows_them": {"Raman": "4A", "Raman and infrared": "5B1 + 6B2 + 6B3"}}, "structure": {"cell": {"a": 6.065, "b": 6.054, "c": 12.178}, "sites": [["Zn", "4c", 0, 0.25, 0.1375], ["Sn", "4c", 0, 0.25, 0.6307], ["Sb", "4b", 0.25, 0.4672, 0], ["As", "4a", 0.2314, 0, 0.25]], "relaxed_in": "r²SCAN+rVV10", "starting_structure": "a calculated one from the Open Quantum Materials Database"}, "ground_state": {"method": "r²SCAN+rVV10", "program": "dft", "energy_above_hull_meV_per_atom": 27, "magnetic_order": "none"}, "notes_on_the_results": {"notes": ["In r²SCAN+rVV10 the crystal has no gap, so any laser would be in resonance.", "A separate calculation of its harmonic spectrum, by frozen waves, found no imaginary mode at its own wavevectors.", "The remaining notes are on the crystal's structure and ground state.", "The ground state's bands, in r²SCAN+rVV10, touch or overlap only slightly, and that functional can close a real gap."]}, "run_times": {"this_property": ["r²SCAN+rVV10 finite-difference Γ-point phonons with their ground state (8 atoms, 432 k-points): 13 min on 16 vCPUs (Intel Xeon)."]}}